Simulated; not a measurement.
{"material": "amorphous Zr₀.₇Al₀.₃O₁.₁₃N₀.₄₈ on 4H-SiC", "family": "amorphous insulators on GaN and silicon carbide", "design": {"channel": "4H-SiC", "host": "Zr", "guest": "Al", "share": 0.3, "nitrogen": 0.3}, "what": "one periodic stack of amorphous Zr₀.₇Al₀.₃O₁.₁₃N₀.₄₈ and 4H-SiC(0001), with two interfaces", "formula": "Al12Zr28C120H24N22O53Si120", "method": "Quenched from the melt with the learned potential PET-MAD, and partly relaxed in r²SCAN with the channel's inner planes held. The barriers use this stack's line-up, HSE06 edges for the channel, and dielectric-dependent PBE0 edges for the vibrating glass. The channel is two mirrored halves, whose backs are capped with hydrogen and face each other across a gap.", "check_against_measurements": {"summary": "Barriers for holes were compared with 18 photoemission values from three groups, mostly of simple oxides on GaN. A change of insulator within one group's values was 0.63 eV off, against 1.03 eV for predicting no change, but among the metal oxides alone it was hardly better than predicting no change. Barriers for electrons failed the same check (1.6 eV off, no better than no change), and oxynitrides, the interface's own dipole and the other properties are unchecked.", "properties": {"barrier for holes": {"bar": "missed, with an error in a change of 0.63 eV, where 0.5 was allowed and predicting no change gives 1.03", "least_change_taken_as_resolved": "0.65 eV"}}, "failed": {"barrier for electrons": "an error in a change of 1.63 eV, against a bar of 0.50 and 1.60 for predicting no change"}}, "known_limit": "Against 12 measured cases on GaN and SiC, ten of this method's conduction edges were within about 0.8 eV, as often high as low. MgO's was about 3 eV too low, and that of an oxide of Al and Ti 1.5 eV too high. So a change in the barrier for electrons between insulators was no better than predicting none.", "caveats": ["By our own rule, a cell is partly crystallised if its cations' strongest Bragg peak is over half a perfect crystal's. Glassy ones have 0.15 to 0.4 of it, and some lie between.", "The hybrid's gaps of these glasses can miss those of real films by about 2 eV either way. Silica's is 9.9 eV against a measured 8.9 (Afanas'ev and Stesmans, 2000), and MgO's barriers on GaN are 2.3 eV for holes and 0.1 for electrons, against a measured 1.2 and 2.8 (Supardan and colleagues, 2019)."], "quench_ps": 13.8, "partly_crystallised": false, "strongest_bragg_peak_of_the_cations": 0.272, "barriers_ev": {"electrons": 0.045, "holes": 1.016}, "r2scan_gap_at_one_k_point_ev": 2.068, "largest_force_left_ev_angstrom": 0.242, "structure_from_learned_potential": {"lattice_angstrom": [[9.228, 5.328, 0.0], [-9.228, 5.328, 0.0], [0.0, 0.0, 46.247]], "sites_fractional": [["Si", 0.0041, 0.5022, 0.5901], ["Si", 0.1718, 0.8398, 0.5938], ["Si", 0.9987, 0.9988, 0.5946], ["Si", 0.1625, 0.3317, 0.5922], ["Si", 0.3356, 0.6702, 0.5932], ["Si", 0.3336, 0.1677, 0.5922], ["Si", 0.4968, 0.4996, 0.5927], ["Si", 0.6697, 0.838, 0.5943], ["Si", 0.4993, 0.0046, 0.593], ["Si", 0.6649, 0.3355, 0.594], ["Si", 0.8337, 0.6643, 0.5935], ["Si", 0.8333, 0.1689, 0.5918], ["C", 0.1711, 0.6719, 0.5793], ["C", 0.3352, 0.0034, 0.5784], ["C", 0.1646, 0.165, 0.5799], ["C", 0.3314, 0.5015, 0.5792], ["C", 0.502, 0.837, 0.5803], ["C", 0.4994, 0.3352, 0.5789], ["C", 0.6665, 0.6681, 0.5802], ["C", 0.8346, 0.0012, 0.5795], ["C", 0.6661, 0.169, 0.5796], ["C", 0.8334, 0.4997, 0.5789], ["C", 1.0, 0.8336, 0.5802], ["C", 0.9994, 0.3329, 0.5778], ["Si", 0.1679, 0.6681, 0.5383], ["Si", 0.3337, 0.0005, 0.538], ["Si", 0.1659, 0.1658, 0.5385], ["Si", 0.333, 0.5004, 0.5383], ["Si", 0.5004, 0.8339, 0.5387], ["Si", 0.5001, 0.3337, 0.5382], ["Si", 0.6668, 0.6671, 0.5388], ["Si", 0.8335, 0.9997, 0.5385], ["Si", 0.6662, 0.1671, 0.5385], ["Si", 0.8328, 0.4999, 0.5382], ["Si", 0.9999, 0.8335, 0.5389], ["Si", 0.9998, 0.3329, 0.5376], ["C", 0.1667, 0.5, 0.5246], ["C", 0.3333, 0.8333, 0.5246], ["C", 0.1667, 1.0, 0.5246], ["C", 0.3333, 0.3333, 0.5246], ["C", 0.5, 0.6667, 0.5246], ["C", 0.5, 0.1667, 0.5246], ["C", 0.6667, 0.5, 0.5246], ["C", 0.8333, 0.8333, 0.5246], ["C", 0.6667, 1.0, 0.5246], ["C", 0.8333, 0.3333, 0.5246], ["C", 0.0, 0.6667, 0.5246], ["C", 0.0, 0.1667, 0.5246], ["Si", 0.1667, 0.5, 0.4837], ["Si", 0.3333, 0.8333, 0.4837], ["Si", 0.1667, 1.0, 0.4837], ["Si", 0.3333, 0.3333, 0.4837], ["Si", 0.5, 0.6667, 0.4837], ["Si", 0.5, 0.1667, 0.4837], ["Si", 0.6667, 0.5, 0.4837], ["Si", 0.8333, 0.8333, 0.4837], ["Si", 0.6667, 1.0, 0.4837], ["Si", 0.8333, 0.3333, 0.4837], ["Si", 0.0, 0.6667, 0.4837], ["Si", 0.0, 0.1667, 0.4837], ["C", 0.1667, 0.6667, 0.47], ["C", 0.3333, 0.0, 0.47], ["C", 0.1667, 0.1667, 0.47], ["C", 0.3333, 0.5, 0.47], ["C", 0.5, 0.8333, 0.47], ["C", 0.5, 0.3333, 0.47], ["C", 0.6667, 0.6667, 0.47], ["C", 0.8333, 0.0, 0.47], ["C", 0.6667, 0.1667, 0.47], ["C", 0.8333, 0.5, 0.47], ["C", 0.0, 0.8333, 0.47], ["C", 0.0, 0.3333, 0.47], ["Si", 0.1667, 0.6667, 0.4292], ["Si", 0.3333, 0.0, 0.4292], ["Si", 0.1667, 0.1667, 0.4292], ["Si", 0.3333, 0.5, 0.4292], ["Si", 0.5, 0.8333, 0.4292], ["Si", 0.5, 0.3333, 0.4292], ["Si", 0.6667, 0.6667, 0.4292], ["Si", 0.8333, 0.0, 0.4292], ["Si", 0.6667, 0.1667, 0.4292], ["Si", 0.8333, 0.5, 0.4292], ["Si", 0.0, 0.8333, 0.4292], ["Si", 0.0, 0.3333, 0.4292], ["C", 1.0, 0.5, 0.4157], ["C", 0.1667, 0.8333, 0.4157], ["C", 0.0, 0.0, 0.4157], ["C", 0.1667, 0.3333, 0.4157], ["C", 0.3333, 0.6667, 0.4157], ["C", 0.3333, 0.1667, 0.4157], ["C", 0.5, 0.5, 0.4157], ["C", 0.6667, 0.8333, 0.4157], ["C", 0.5, 1.0, 0.4157], ["C", 0.6667, 0.3333, 0.4157], ["C", 0.8333, 0.6667, 0.4157], ["C", 0.8333, 0.1667, 0.4157], ["Si", 1.0, 0.5, 0.3748], ["Si", 0.1667, 0.8333, 0.3748], ["Si", 0.0, 0.0, 0.3748], ["Si", 0.1667, 0.3333, 0.3748], ["Si", 0.3333, 0.6667, 0.3748], ["Si", 0.3333, 0.1667, 0.3748], ["Si", 0.5, 0.5, 0.3748], ["Si", 0.6667, 0.8333, 0.3748], ["Si", 0.5, 1.0, 0.3748], ["Si", 0.6667, 0.3333, 0.3748], ["Si", 0.8333, 0.6667, 0.3748], ["Si", 0.8333, 0.1667, 0.3748], ["C", 0.1667, 0.6667, 0.3611], ["C", 0.3333, 0.0, 0.3611], ["C", 0.1667, 0.1667, 0.3611], ["C", 0.3333, 0.5, 0.3611], ["C", 0.5, 0.8333, 0.3611], ["C", 0.5, 0.3333, 0.3611], ["C", 0.6667, 0.6667, 0.3611], ["C", 0.8333, 0.0, 0.3611], ["C", 0.6667, 0.1667, 0.3611], ["C", 0.8333, 0.5, 0.3611], ["C", 0.0, 0.8333, 0.3611], ["C", 0.0, 0.3333, 0.3611], ["H", 0.1667, 0.6667, 0.338], ["H", 0.3333, 0.0, 0.338], ["H", 0.1667, 0.1667, 0.338], ["H", 0.3333, 0.5, 0.338], ["H", 0.5, 0.8333, 0.338], ["H", 0.5, 0.3333, 0.338], ["H", 0.6667, 0.6667, 0.338], ["H", 0.8333, 0.0, 0.338], ["H", 0.6667, 0.1667, 0.338], ["H", 0.8333, 0.5, 0.338], ["H", 0.0, 0.8333, 0.338], ["H", 0.0, 0.3333, 0.338], ["Si", 0.9965, 0.5043, 0.0002], ["Si", 0.166, 0.8327, 0.0019], ["Si", 0.0008, 0.0045, 0.0009], ["Si", 0.1727, 0.3432, 0.9985], ["Si", 0.335, 0.6755, 0.9998], ["Si", 0.3302, 0.1636, 0.0003], ["Si", 0.4979, 0.5055, 0.0003], ["Si", 0.6737, 0.8385, 0.999], ["Si", 0.5025, 0.0052, 0.0021], ["Si", 0.663, 0.3345, 0.0005], ["Si", 0.8289, 0.6658, 0.0001], ["Si", 0.8362, 0.1719, 0.0005], ["C", 0.1655, 0.6673, 0.0142], ["C", 0.333, 0.0002, 0.0147], ["C", 0.1678, 0.1719, 0.013], ["C", 0.3345, 0.5072, 0.0138], ["C", 0.5046, 0.8383, 0.0135], ["C", 0.4963, 0.335, 0.0128], ["C", 0.6659, 0.6692, 0.0138], ["C", 0.8353, 0.0045, 0.014], ["C", 0.669, 0.1718, 0.0141], ["C", 0.8298, 0.5006, 0.014], ["C", 0.9981, 0.8346, 0.0133], ["C", 0.0031, 0.3392, 0.0127], ["Si", 0.1666, 0.6663, 0.0547], ["Si", 0.3332, 0.9999, 0.0551], ["Si", 0.1669, 0.1681, 0.0542], ["Si", 0.3334, 0.5013, 0.0544], ["Si", 0.501, 0.8337, 0.0544], ["Si", 0.4992, 0.3338, 0.0542], ["Si", 0.6663, 0.6672, 0.0545], ["Si", 0.8334, 0.0005, 0.0545], ["Si", 0.6674, 0.1677, 0.0548], ["Si", 0.8326, 0.4999, 0.0546], ["Si", 0.9992, 0.8334, 0.0545], ["Si", 0.001, 0.3345, 0.054], ["C", 0.1667, 0.5, 0.0679], ["C", 0.3333, 0.8333, 0.0679], ["C", 0.1667, 1.0, 0.0679], ["C", 0.3333, 0.3333, 0.0679], ["C", 0.5, 0.6667, 0.0679], ["C", 0.5, 0.1667, 0.0679], ["C", 0.6667, 0.5, 0.0679], ["C", 0.8333, 0.8333, 0.0679], ["C", 0.6667, 1.0, 0.0679], ["C", 0.8333, 0.3333, 0.0679], ["C", 0.0, 0.6667, 0.0679], ["C", 0.0, 0.1667, 0.0679], ["Si", 0.1667, 0.5, 0.1089], ["Si", 0.3333, 0.8333, 0.1089], ["Si", 0.1667, 1.0, 0.1089], ["Si", 0.3333, 0.3333, 0.1089], ["Si", 0.5, 0.6667, 0.1089], ["Si", 0.5, 0.1667, 0.1089], ["Si", 0.6667, 0.5, 0.1089], ["Si", 0.8333, 0.8333, 0.1089], ["Si", 0.6667, 1.0, 0.1089], ["Si", 0.8333, 0.3333, 0.1089], ["Si", 0.0, 0.6667, 0.1089], ["Si", 0.0, 0.1667, 0.1089], ["C", 0.1667, 0.6667, 0.1225], ["C", 0.3333, 0.0, 0.1225], ["C", 0.1667, 0.1667, 0.1225], ["C", 0.3333, 0.5, 0.1225], ["C", 0.5, 0.8333, 0.1225], ["C", 0.5, 0.3333, 0.1225], ["C", 0.6667, 0.6667, 0.1225], ["C", 0.8333, 0.0, 0.1225], ["C", 0.6667, 0.1667, 0.1225], ["C", 0.8333, 0.5, 0.1225], ["C", 0.0, 0.8333, 0.1225], ["C", 0.0, 0.3333, 0.1225], ["Si", 0.1667, 0.6667, 0.1633], ["Si", 0.3333, 0.0, 0.1633], ["Si", 0.1667, 0.1667, 0.1633], ["Si", 0.3333, 0.5, 0.1633], ["Si", 0.5, 0.8333, 0.1633], ["Si", 0.5, 0.3333, 0.1633], ["Si", 0.6667, 0.6667, 0.1633], ["Si", 0.8333, 0.0, 0.1633], ["Si", 0.6667, 0.1667, 0.1633], ["Si", 0.8333, 0.5, 0.1633], ["Si", 0.0, 0.8333, 0.1633], ["Si", 0.0, 0.3333, 0.1633], ["C", 1.0, 0.5, 0.1768], ["C", 0.1667, 0.8333, 0.1768], ["C", 0.0, 0.0, 0.1768], ["C", 0.1667, 0.3333, 0.1768], ["C", 0.3333, 0.6667, 0.1768], ["C", 0.3333, 0.1667, 0.1768], ["C", 0.5, 0.5, 0.1768], ["C", 0.6667, 0.8333, 0.1768], ["C", 0.5, 1.0, 0.1768], ["C", 0.6667, 0.3333, 0.1768], ["C", 0.8333, 0.6667, 0.1768], ["C", 0.8333, 0.1667, 0.1768], ["Si", 1.0, 0.5, 0.2178], ["Si", 0.1667, 0.8333, 0.2178], ["Si", 0.0, 0.0, 0.2178], ["Si", 0.1667, 0.3333, 0.2178], ["Si", 0.3333, 0.6667, 0.2178], ["Si", 0.3333, 0.1667, 0.2178], ["Si", 0.5, 0.5, 0.2178], ["Si", 0.6667, 0.8333, 0.2178], ["Si", 0.5, 1.0, 0.2178], ["Si", 0.6667, 0.3333, 0.2178], ["Si", 0.8333, 0.6667, 0.2178], ["Si", 0.8333, 0.1667, 0.2178], ["C", 0.1667, 0.6667, 0.2314], ["C", 0.3333, 0.0, 0.2314], ["C", 0.1667, 0.1667, 0.2314], ["C", 0.3333, 0.5, 0.2314], ["C", 0.5, 0.8333, 0.2314], ["C", 0.5, 0.3333, 0.2314], ["C", 0.6667, 0.6667, 0.2314], ["C", 0.8333, 0.0, 0.2314], ["C", 0.6667, 0.1667, 0.2314], ["C", 0.8333, 0.5, 0.2314], ["C", 0.0, 0.8333, 0.2314], ["C", 0.0, 0.3333, 0.2314], ["H", 0.1667, 0.6667, 0.2545], ["H", 0.3333, 0.0, 0.2545], ["H", 0.1667, 0.1667, 0.2545], ["H", 0.3333, 0.5, 0.2545], ["H", 0.5, 0.8333, 0.2545], ["H", 0.5, 0.3333, 0.2545], ["H", 0.6667, 0.6667, 0.2545], ["H", 0.8333, 0.0, 0.2545], ["H", 0.6667, 0.1667, 0.2545], ["H", 0.8333, 0.5, 0.2545], ["H", 0.0, 0.8333, 0.2545], ["H", 0.0, 0.3333, 0.2545], ["N", 0.0719, 0.7773, 0.7308], ["O", 0.1208, 0.0388, 0.7887], ["Zr", 0.0163, 0.7901, 0.6559], ["O", 0.6669, 0.2734, 0.9102], ["Zr", 0.1415, 0.961, 0.9364], ["O", 0.5394, 0.7156, 0.6843], ["N", 0.0535, 0.1689, 0.8436], ["Al", 0.6571, 0.6611, 0.9438], ["O", 0.5148, 0.1291, 0.7265], ["O", 0.8747, 0.92, 0.7447], ["Zr", 0.5297, 0.8683, 0.9396], ["O", 0.1622, 0.338, 0.6275], ["O", 0.6953, 0.566, 0.917], ["O", 0.366, 0.8979, 0.6799], ["Zr", 0.0389, 0.4136, 0.8784], ["O", 0.1701, 0.9675, 0.6813], ["O", 0.273, 0.46, 0.6798], ["N", 0.9873, 0.6075, 0.6796], ["O", 0.2416, 0.457, 0.8605], ["Al", 0.5358, 0.0413, 0.7649], ["Al", 0.8846, 0.2609, 0.7669], ["O", 0.5065, 0.6694, 0.9201], ["N", 0.2937, 0.1175, 0.9084], ["N", 0.1438, 0.8072, 0.9097], ["Zr", 0.6003, 0.8211, 0.8162], ["O", 0.2107, 0.0389, 0.8516], ["Al", 0.3849, 0.6907, 0.7554], ["O", 0.0319, 0.2341, 0.906], ["O", 0.7172, 0.3847, 0.7056], ["Zr", 0.8785, 0.0665, 0.6581], ["O", 0.1618, 0.8238, 0.9665], ["Zr", 0.4344, 0.5239, 0.7121], ["O", 0.6821, 0.9693, 0.8496], ["N", 0.9407, 0.3761, 0.7347], ["Zr", 0.73, 0.2003, 0.7109], ["N", 0.51, 0.6276, 0.843], ["Zr", 0.8971, 0.0757, 0.9346], ["O", 0.9663, 0.4977, 0.9098], ["O", 0.8957, 0.296, 0.6774], ["Zr", 0.4061, 0.6417, 0.8792], ["N", 0.4809, 0.489, 0.6306], ["O", 0.0243, 0.5312, 0.8469], ["N", 0.6903, 0.8417, 0.9617], ["Zr", 0.343, 0.2081, 0.7661], ["O", 0.3234, 0.1352, 0.9653], ["Al", 0.8557, 0.4063, 0.8328], ["O", 0.7222, 0.1113, 0.7509], ["N", 0.8435, 0.8309, 0.6862], ["Zr", 0.8535, 0.4338, 0.6516], ["O", 0.845, 0.173, 0.9653], ["Zr", 0.6552, 0.1005, 0.8801], ["Zr", 0.2993, 0.9374, 0.8791], ["Al", 0.33, 0.0215, 0.6529], ["O", 0.812, 0.9125, 0.8061], ["O", 0.554, 0.4683, 0.6816], ["O", 0.8383, 0.1721, 0.6273], ["Zr", 0.0779, 0.3607, 0.7026], ["O", 0.008, 0.0105, 0.965], ["N", 0.1876, 0.8615, 0.6302], ["Al", 0.3117, 0.4876, 0.6423], ["O", 0.4946, 0.1024, 0.8564], ["O", 0.3957, 0.8613, 0.7489], ["Zr", 0.3403, 0.4849, 0.8209], ["O", 0.3456, 0.1703, 0.628], ["O", 0.716, 0.9977, 0.9118], ["O", 0.494, 0.5217, 0.9641], ["N", 0.4638, 0.9829, 0.9111], ["N", 0.832, 0.6551, 0.6313], ["Zr", 0.1443, 0.6544, 0.9352], ["Zr", 0.4821, 0.1553, 0.9336], ["O", 0.9673, 0.1701, 0.7821], ["Zr", 0.5116, 0.8646, 0.6574], ["O", 0.9895, 0.9721, 0.9093], ["O", 0.6968, 0.4118, 0.8317], ["O", 0.2661, 0.5356, 0.7341], ["O", 0.3565, 0.7834, 0.867], ["O", 0.4873, 0.0025, 0.6293], ["Al", 0.4943, 0.3295, 0.6474], ["O", 0.9822, 0.5198, 0.9648], ["Al", 0.944, 0.9951, 0.7785], ["O", 0.858, 0.3093, 0.8019], ["Al", 0.5212, 0.301, 0.7072], ["N", 0.0161, 0.1503, 0.6991], ["O", 0.9886, 0.9962, 0.6309], ["Zr", 0.6694, 0.667, 0.6537], ["N", 0.3366, 0.6878, 0.9623], ["Zr", 0.707, 0.8636, 0.7135], ["O", 0.013, 0.5, 0.6252], ["N", 0.4467, 0.3699, 0.7359], ["Al", 0.1721, 0.124, 0.8223], ["Zr", 0.0347, 0.9718, 0.7126], ["O", 0.2338, 0.5399, 0.9132], ["O", 0.4434, 0.1923, 0.6757], ["Zr", 0.2825, 0.9149, 0.7184], ["Zr", 0.8665, 0.1328, 0.8261], ["O", 0.6494, 0.3264, 0.9648], ["O", 0.5709, 0.9583, 0.7953], ["N", 0.6727, 0.8462, 0.6325], ["N", 0.6582, 0.3398, 0.6312], ["Zr", 0.1265, 0.1319, 0.8834], ["O", 0.2319, 0.0662, 0.7345], ["N", 0.3467, 0.2961, 0.8117], ["O", 0.3472, 0.6647, 0.6301], ["N", 0.4831, 0.1592, 0.7852], ["Zr", 0.7889, 0.4671, 0.9323], ["Zr", 0.9309, 0.5715, 0.7199], ["O", 0.3932, 0.6487, 0.7921], ["O", 0.5094, 0.0153, 0.9665], ["O", 0.1977, 0.3675, 0.9635], ["O", 0.5499, 0.7094, 0.7403], ["Zr", 0.5094, 0.2437, 0.8249], ["Al", 0.3367, 0.5275, 0.9452], ["N", 0.6862, 0.0081, 0.6868], ["O", 0.8056, 0.6484, 0.9648], ["N", 0.8391, 0.2593, 0.8598]]}, "structure_after_r2scan": {"lattice_angstrom": [[9.228, 5.328, 0.0], [-9.228, 5.328, 0.0], [0.0, 0.0, 46.247]], "sites_fractional": [["Si", 0.0027, 0.5028, 0.5903], ["Si", 0.17, 0.8348, 0.5925], ["Si", 0.9987, 0.0005, 0.5937], ["Si", 0.1622, 0.3307, 0.5912], ["Si", 0.3335, 0.6635, 0.5927], ["Si", 0.332, 0.165, 0.5912], ["Si", 0.497, 0.495, 0.5928], ["Si", 0.6684, 0.8335, 0.5946], ["Si", 0.4971, 0.9983, 0.5936], ["Si", 0.6651, 0.3329, 0.5934], ["Si", 0.8405, 0.6661, 0.5951], ["Si", 0.8325, 0.1653, 0.5909], ["C", 0.1702, 0.6677, 0.5786], ["C", 0.3349, 0.0005, 0.5784], ["C", 0.165, 0.1649, 0.579], ["C", 0.3325, 0.4985, 0.5785], ["C", 0.5003, 0.8324, 0.5804], ["C", 0.4994, 0.3319, 0.5786], ["C", 0.6687, 0.6653, 0.5812], ["C", 0.8321, 0.9983, 0.5791], ["C", 0.6643, 0.1647, 0.5796], ["C", 0.8332, 0.4994, 0.5789], ["C", 0.0009, 0.8341, 0.5799], ["C", 0.9979, 0.3328, 0.5779], ["Si", 0.1677, 0.6671, 0.5379], ["Si", 0.3338, 0.0, 0.538], ["Si", 0.1661, 0.1658, 0.5382], ["Si", 0.3334, 0.4999, 0.538], ["Si", 0.5001, 0.8332, 0.5388], ["Si", 0.5002, 0.3332, 0.5381], ["Si", 0.6675, 0.6665, 0.5392], ["Si", 0.8327, 0.999, 0.5383], ["Si", 0.6656, 0.1661, 0.5384], ["Si", 0.8327, 0.5001, 0.5383], ["Si", 0.9997, 0.8333, 0.5388], ["Si", 0.9995, 0.3332, 0.5376], ["C", 0.1667, 0.5, 0.5246], ["C", 0.3333, 0.8333, 0.5246], ["C", 0.1667, 1.0, 0.5246], ["C", 0.3333, 0.3333, 0.5246], ["C", 0.5, 0.6667, 0.5246], ["C", 0.5, 0.1667, 0.5246], ["C", 0.6667, 0.5, 0.5246], ["C", 0.8333, 0.8333, 0.5246], ["C", 0.6667, 1.0, 0.5246], ["C", 0.8333, 0.3333, 0.5246], ["C", 0.0, 0.6667, 0.5246], ["C", 0.0, 0.1667, 0.5246], ["Si", 0.1667, 0.5, 0.4837], ["Si", 0.3333, 0.8333, 0.4837], ["Si", 0.1667, 1.0, 0.4837], ["Si", 0.3333, 0.3333, 0.4837], ["Si", 0.5, 0.6667, 0.4837], ["Si", 0.5, 0.1667, 0.4837], ["Si", 0.6667, 0.5, 0.4837], ["Si", 0.8333, 0.8333, 0.4837], ["Si", 0.6667, 1.0, 0.4837], ["Si", 0.8333, 0.3333, 0.4837], ["Si", 0.0, 0.6667, 0.4837], ["Si", 0.0, 0.1667, 0.4837], ["C", 0.1667, 0.6667, 0.47], ["C", 0.3333, 0.0, 0.47], ["C", 0.1667, 0.1667, 0.47], ["C", 0.3333, 0.5, 0.47], ["C", 0.5, 0.8333, 0.47], ["C", 0.5, 0.3333, 0.47], ["C", 0.6667, 0.6667, 0.47], ["C", 0.8333, 0.0, 0.47], ["C", 0.6667, 0.1667, 0.47], ["C", 0.8333, 0.5, 0.47], ["C", 0.0, 0.8333, 0.47], ["C", 0.0, 0.3333, 0.47], ["Si", 0.1667, 0.6667, 0.4292], ["Si", 0.3333, 0.0, 0.4292], ["Si", 0.1667, 0.1667, 0.4292], ["Si", 0.3333, 0.5, 0.4292], ["Si", 0.5, 0.8333, 0.4292], ["Si", 0.5, 0.3333, 0.4292], ["Si", 0.6667, 0.6667, 0.4292], ["Si", 0.8333, 0.0, 0.4292], ["Si", 0.6667, 0.1667, 0.4292], ["Si", 0.8333, 0.5, 0.4292], ["Si", 0.0, 0.8333, 0.4292], ["Si", 0.0, 0.3333, 0.4292], ["C", 1.0, 0.5, 0.4157], ["C", 0.1667, 0.8333, 0.4157], ["C", 0.0, 0.0, 0.4157], ["C", 0.1667, 0.3333, 0.4157], ["C", 0.3333, 0.6667, 0.4157], ["C", 0.3333, 0.1667, 0.4157], ["C", 0.5, 0.5, 0.4157], ["C", 0.6667, 0.8333, 0.4157], ["C", 0.5, 1.0, 0.4157], ["C", 0.6667, 0.3333, 0.4157], ["C", 0.8333, 0.6667, 0.4157], ["C", 0.8333, 0.1667, 0.4157], ["Si", 1.0, 0.5, 0.3748], ["Si", 0.1667, 0.8333, 0.3748], ["Si", 0.0, 0.0, 0.3748], ["Si", 0.1667, 0.3333, 0.3748], ["Si", 0.3333, 0.6667, 0.3748], ["Si", 0.3333, 0.1667, 0.3748], ["Si", 0.5, 0.5, 0.3748], ["Si", 0.6667, 0.8333, 0.3748], ["Si", 0.5, 1.0, 0.3748], ["Si", 0.6667, 0.3333, 0.3748], ["Si", 0.8333, 0.6667, 0.3748], ["Si", 0.8333, 0.1667, 0.3748], ["C", 0.1667, 0.6667, 0.3611], ["C", 0.3333, 0.0, 0.3611], ["C", 0.1667, 0.1667, 0.3611], ["C", 0.3333, 0.5, 0.3611], ["C", 0.5, 0.8333, 0.3611], ["C", 0.5, 0.3333, 0.3611], ["C", 0.6667, 0.6667, 0.3611], ["C", 0.8333, 0.0, 0.3611], ["C", 0.6667, 0.1667, 0.3611], ["C", 0.8333, 0.5, 0.3611], ["C", 0.0, 0.8333, 0.3611], ["C", 0.0, 0.3333, 0.3611], ["H", 0.1667, 0.6667, 0.338], ["H", 0.3333, 0.0, 0.338], ["H", 0.1667, 0.1667, 0.338], ["H", 0.3333, 0.5, 0.338], ["H", 0.5, 0.8333, 0.338], ["H", 0.5, 0.3333, 0.338], ["H", 0.6667, 0.6667, 0.338], ["H", 0.8333, 0.0, 0.338], ["H", 0.6667, 0.1667, 0.338], ["H", 0.8333, 0.5, 0.338], ["H", 0.0, 0.8333, 0.338], ["H", 0.0, 0.3333, 0.338], ["Si", 0.9958, 0.5014, 0.0], ["Si", 0.1654, 0.831, 0.0016], ["Si", 0.0013, 0.0016, 0.0006], ["Si", 0.1721, 0.3395, 0.9985], ["Si", 0.3345, 0.6732, 0.9996], ["Si", 0.3309, 0.1616, 0.9998], ["Si", 0.4977, 0.5023, 0.0005], ["Si", 0.6739, 0.8361, 0.9985], ["Si", 0.5024, 0.0026, 0.0016], ["Si", 0.6633, 0.3321, 0.0002], ["Si", 0.8289, 0.6633, 0.9999], ["Si", 0.8364, 0.169, 0.9996], ["C", 0.165, 0.6653, 0.014], ["C", 0.3332, 0.9983, 0.0144], ["C", 0.168, 0.1693, 0.0128], ["C", 0.3342, 0.5047, 0.0137], ["C", 0.5044, 0.8363, 0.0131], ["C", 0.4967, 0.3329, 0.0127], ["C", 0.666, 0.667, 0.0136], ["C", 0.8357, 0.0024, 0.0136], ["C", 0.6692, 0.1693, 0.0136], ["C", 0.8298, 0.4985, 0.0138], ["C", 0.9978, 0.8322, 0.0132], ["C", 0.0024, 0.3365, 0.0123], ["Si", 0.1664, 0.6659, 0.0546], ["Si", 0.3332, 0.9995, 0.0548], ["Si", 0.167, 0.1675, 0.054], ["Si", 0.3333, 0.5009, 0.0543], ["Si", 0.5011, 0.8334, 0.0542], ["Si", 0.4991, 0.3332, 0.0542], ["Si", 0.6664, 0.6669, 0.0544], ["Si", 0.8334, 0.0002, 0.0543], ["Si", 0.6676, 0.1673, 0.0545], ["Si", 0.8324, 0.4995, 0.0545], ["Si", 0.999, 0.8328, 0.0544], ["Si", 0.0007, 0.334, 0.0539], ["C", 0.1667, 0.5, 0.0679], ["C", 0.3333, 0.8333, 0.0679], ["C", 0.1667, 1.0, 0.0679], ["C", 0.3333, 0.3333, 0.0679], ["C", 0.5, 0.6667, 0.0679], ["C", 0.5, 0.1667, 0.0679], ["C", 0.6667, 0.5, 0.0679], ["C", 0.8333, 0.8333, 0.0679], ["C", 0.6667, 1.0, 0.0679], ["C", 0.8333, 0.3333, 0.0679], ["C", 0.0, 0.6667, 0.0679], ["C", 0.0, 0.1667, 0.0679], ["Si", 0.1667, 0.5, 0.1089], ["Si", 0.3333, 0.8333, 0.1089], ["Si", 0.1667, 1.0, 0.1089], ["Si", 0.3333, 0.3333, 0.1089], ["Si", 0.5, 0.6667, 0.1089], ["Si", 0.5, 0.1667, 0.1089], ["Si", 0.6667, 0.5, 0.1089], ["Si", 0.8333, 0.8333, 0.1089], ["Si", 0.6667, 1.0, 0.1089], ["Si", 0.8333, 0.3333, 0.1089], ["Si", 0.0, 0.6667, 0.1089], ["Si", 0.0, 0.1667, 0.1089], ["C", 0.1667, 0.6667, 0.1225], ["C", 0.3333, 0.0, 0.1225], ["C", 0.1667, 0.1667, 0.1225], ["C", 0.3333, 0.5, 0.1225], ["C", 0.5, 0.8333, 0.1225], ["C", 0.5, 0.3333, 0.1225], ["C", 0.6667, 0.6667, 0.1225], ["C", 0.8333, 0.0, 0.1225], ["C", 0.6667, 0.1667, 0.1225], ["C", 0.8333, 0.5, 0.1225], ["C", 0.0, 0.8333, 0.1225], ["C", 0.0, 0.3333, 0.1225], ["Si", 0.1667, 0.6667, 0.1633], ["Si", 0.3333, 0.0, 0.1633], ["Si", 0.1667, 0.1667, 0.1633], ["Si", 0.3333, 0.5, 0.1633], ["Si", 0.5, 0.8333, 0.1633], ["Si", 0.5, 0.3333, 0.1633], ["Si", 0.6667, 0.6667, 0.1633], ["Si", 0.8333, 0.0, 0.1633], ["Si", 0.6667, 0.1667, 0.1633], ["Si", 0.8333, 0.5, 0.1633], ["Si", 0.0, 0.8333, 0.1633], ["Si", 0.0, 0.3333, 0.1633], ["C", 1.0, 0.5, 0.1768], ["C", 0.1667, 0.8333, 0.1768], ["C", 0.0, 0.0, 0.1768], ["C", 0.1667, 0.3333, 0.1768], ["C", 0.3333, 0.6667, 0.1768], ["C", 0.3333, 0.1667, 0.1768], ["C", 0.5, 0.5, 0.1768], ["C", 0.6667, 0.8333, 0.1768], ["C", 0.5, 1.0, 0.1768], ["C", 0.6667, 0.3333, 0.1768], ["C", 0.8333, 0.6667, 0.1768], ["C", 0.8333, 0.1667, 0.1768], ["Si", 1.0, 0.5, 0.2178], ["Si", 0.1667, 0.8333, 0.2178], ["Si", 0.0, 0.0, 0.2178], ["Si", 0.1667, 0.3333, 0.2178], ["Si", 0.3333, 0.6667, 0.2178], ["Si", 0.3333, 0.1667, 0.2178], ["Si", 0.5, 0.5, 0.2178], ["Si", 0.6667, 0.8333, 0.2178], ["Si", 0.5, 1.0, 0.2178], ["Si", 0.6667, 0.3333, 0.2178], ["Si", 0.8333, 0.6667, 0.2178], ["Si", 0.8333, 0.1667, 0.2178], ["C", 0.1667, 0.6667, 0.2314], ["C", 0.3333, 0.0, 0.2314], ["C", 0.1667, 0.1667, 0.2314], ["C", 0.3333, 0.5, 0.2314], ["C", 0.5, 0.8333, 0.2314], ["C", 0.5, 0.3333, 0.2314], ["C", 0.6667, 0.6667, 0.2314], ["C", 0.8333, 0.0, 0.2314], ["C", 0.6667, 0.1667, 0.2314], ["C", 0.8333, 0.5, 0.2314], ["C", 0.0, 0.8333, 0.2314], ["C", 0.0, 0.3333, 0.2314], ["H", 0.1667, 0.6667, 0.2545], ["H", 0.3333, 0.0, 0.2545], ["H", 0.1667, 0.1667, 0.2545], ["H", 0.3333, 0.5, 0.2545], ["H", 0.5, 0.8333, 0.2545], ["H", 0.5, 0.3333, 0.2545], ["H", 0.6667, 0.6667, 0.2545], ["H", 0.8333, 0.0, 0.2545], ["H", 0.6667, 0.1667, 0.2545], ["H", 0.8333, 0.5, 0.2545], ["H", 0.0, 0.8333, 0.2545], ["H", 0.0, 0.3333, 0.2545], ["N", 0.0387, 0.7259, 0.7146], ["O", 0.1136, 0.0005, 0.789], ["Zr", 0.0455, 0.7117, 0.6577], ["O", 0.6731, 0.2713, 0.9096], ["Zr", 0.1485, 0.964, 0.9359], ["O", 0.5231, 0.678, 0.6833], ["N", 0.0735, 0.1645, 0.8406], ["Al", 0.6558, 0.6551, 0.944], ["O", 0.4862, 0.0851, 0.7253], ["O", 0.8671, 0.8862, 0.7435], ["Zr", 0.5286, 0.8616, 0.939], ["O", 0.1588, 0.3392, 0.6261], ["O", 0.694, 0.5619, 0.9165], ["O", 0.3225, 0.8248, 0.6784], ["Zr", 0.0395, 0.4033, 0.8806], ["O", 0.1624, 0.9385, 0.6775], ["O", 0.2625, 0.4248, 0.6785], ["N", 0.9952, 0.4938, 0.6813], ["O", 0.2402, 0.4081, 0.8678], ["Al", 0.5057, 0.9754, 0.7664], ["Al", 0.8663, 0.2127, 0.7668], ["O", 0.5041, 0.6588, 0.9201], ["N", 0.3044, 0.1186, 0.9072], ["N", 0.1505, 0.8064, 0.91], ["Zr", 0.6038, 0.7914, 0.8201], ["O", 0.2029, 0.0138, 0.8532], ["Al", 0.35, 0.6332, 0.756], ["O", 0.022, 0.2225, 0.9051], ["O", 0.699, 0.3418, 0.705], ["Zr", 0.8647, 0.032, 0.6592], ["O", 0.1606, 0.8209, 0.9662], ["Zr", 0.4148, 0.4833, 0.7109], ["O", 0.685, 0.9563, 0.8488], ["N", 0.9149, 0.3249, 0.7346], ["Zr", 0.6996, 0.1495, 0.7131], ["N", 0.4875, 0.5929, 0.8418], ["Zr", 0.894, 0.0618, 0.9345], ["O", 0.968, 0.5025, 0.9086], ["O", 0.8527, 0.2145, 0.6788], ["Zr", 0.4003, 0.615, 0.88], ["N", 0.4822, 0.4786, 0.6304], ["O", 0.0413, 0.5011, 0.8437], ["N", 0.6906, 0.8377, 0.961], ["Zr", 0.3293, 0.1569, 0.7644], ["O", 0.3263, 0.1347, 0.9646], ["Al", 0.8643, 0.3819, 0.8313], ["O", 0.6956, 0.0587, 0.7529], ["N", 0.8194, 0.816, 0.685], ["Zr", 0.8437, 0.3503, 0.6484], ["O", 0.8446, 0.166, 0.9643], ["Zr", 0.659, 0.0902, 0.8798], ["Zr", 0.3034, 0.9264, 0.8794], ["Al", 0.313, 0.008, 0.6504], ["O", 0.8124, 0.8852, 0.807], ["O", 0.5409, 0.4321, 0.6818], ["O", 0.8369, 0.1729, 0.6268], ["Zr", 0.0635, 0.3354, 0.7005], ["O", 0.0084, 0.0037, 0.9646], ["N", 0.1856, 0.8423, 0.6287], ["Al", 0.3127, 0.4741, 0.6423], ["O", 0.4995, 0.0875, 0.8545], ["O", 0.3605, 0.806, 0.7481], ["Zr", 0.3064, 0.4283, 0.8224], ["O", 0.3408, 0.1633, 0.627], ["O", 0.716, 0.9807, 0.9104], ["O", 0.4937, 0.5172, 0.9642], ["N", 0.4736, 0.983, 0.9105], ["N", 0.8571, 0.6675, 0.6333], ["Zr", 0.1452, 0.6515, 0.936], ["Zr", 0.4894, 0.154, 0.9333], ["O", 0.9589, 0.1316, 0.781], ["Zr", 0.495, 0.8353, 0.658], ["O", 0.0055, 0.9797, 0.9083], ["O", 0.7109, 0.396, 0.826], ["O", 0.2384, 0.4914, 0.7306], ["O", 0.3559, 0.7632, 0.8691], ["O", 0.481, 0.9859, 0.63], ["Al", 0.495, 0.3171, 0.6476], ["O", 0.9809, 0.5138, 0.9644], ["Al", 0.9381, 0.9577, 0.7776], ["O", 0.8513, 0.2691, 0.8018], ["Al", 0.5029, 0.2625, 0.7057], ["N", 0.0196, 0.123, 0.6944], ["O", 0.9871, 0.0114, 0.6288], ["Zr", 0.6801, 0.66, 0.6531], ["N", 0.3364, 0.683, 0.9621], ["Zr", 0.6808, 0.8224, 0.7154], ["O", 0.006, 0.5125, 0.6258], ["N", 0.4143, 0.3161, 0.7337], ["Al", 0.1744, 0.0901, 0.8219], ["Zr", 0.0195, 0.9401, 0.7079], ["O", 0.2283, 0.5306, 0.9143], ["O", 0.4395, 0.1612, 0.6733], ["Zr", 0.2585, 0.866, 0.716], ["Zr", 0.8775, 0.1109, 0.826], ["O", 0.6512, 0.3239, 0.9643], ["O", 0.5248, 0.8666, 0.7933], ["N", 0.6698, 0.8346, 0.6327], ["N", 0.6616, 0.3337, 0.6308], ["Zr", 0.146, 0.1472, 0.8829], ["O", 0.1992, 0.0031, 0.7357], ["N", 0.3474, 0.261, 0.8099], ["O", 0.3426, 0.6492, 0.6294], ["N", 0.4727, 0.11, 0.7849], ["Zr", 0.7908, 0.4659, 0.9322], ["Zr", 0.9056, 0.5057, 0.7174], ["O", 0.3191, 0.5516, 0.7901], ["O", 0.51, 0.0095, 0.9658], ["O", 0.1967, 0.3611, 0.9634], ["O", 0.5192, 0.6583, 0.7408], ["Zr", 0.5189, 0.2244, 0.8219], ["Al", 0.3349, 0.5213, 0.946], ["N", 0.6496, 0.9611, 0.69], ["O", 0.8049, 0.644, 0.9645], ["N", 0.8456, 0.2433, 0.8596]]}, "definitions": "The barrier for holes is the channel's valence edge less the insulator's, and that for electrons is the insulator's conduction edge less the channel's. By our own rule, the glass's valence edge passes over one filled level for every 20 anions, which in oxides usually puts it 0.2 to 0.7 eV under the highest, and with nitrogen can put it further. Its conduction edge passes over up to as many empty levels that are spread over fewer than ten atoms.", "run_times": ["r²SCAN and HSE06 on the channel's crystal (8 atoms): 8 s on 16 vCPUs (Intel Xeon).", "melt, quench and vibrations of the glass with PET-MAD, 6 runs (107 atoms): 2,215 to 2,311 s each on 4 vCPUs (AMD EPYC).", "r²SCAN relaxation of the glass in the DFT code, 6 runs (107 atoms): 127 to 222 s each on 16 vCPUs (AMD EPYC, Intel Xeon).", "levels of the glass in the DFT code, once with HSE06 and twice with dielectric-dependent PBE0, 6 runs (107 atoms): 188 to 457 s each on 16 vCPUs (AMD EPYC, Intel Xeon).", "melt and quench of the insulator on the channel with PET-MAD, 10 runs (283 atoms): 1,359 to 3,996 s each on 16 vCPUs (AMD EPYC).", "r²SCAN relaxation of the stack in the DFT code, 10 runs (379 atoms): 207 to 467 s each on 16 vCPUs (AMD EPYC, Intel Xeon)."]}